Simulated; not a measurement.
{"formula": "ZrAgAl", "space_group": "Pnma", "property": "relaxed structure and formation energy", "method": {"name": "r²SCAN", "program": "dft", "known_error": "On alloys and other crystals with few anions or none in our tests, it missed measured formation enthalpies by 0.05 eV per atom and volumes by 1.5% on average. Its competing phases and elements may have used any of our builds. Put on one zero, their energies agreed within 0.13 meV per atom in nine of ten, but about one magnetic run in fifty ended in another state."}, "notes": ["The hull is built from a list of measured and predicted phases of these elements, in the same method. Most of those were relaxed by a learned potential and then loosely by DFT, which in a few left the potential's cell as it was.", "In our tests the cohesive energies of 22 transition metals missed by 0.4 eV per atom on average, and a compound carries its elements' errors in proportion.", "The states at the Fermi level are averaged over about 0.1 eV.", "The formation energy is relative to ω-Zr (lower in r²SCAN than its usual form), fcc Ag and fcc Al."], "structure": {"cell": {"a": 6.874, "b": 4.047, "c": 8.008}, "sites": [["Zr", "4c", 0.0268, 0.25, 0.1752], ["Ag", "4c", 0.1447, 0.25, 0.5584], ["Al", "4c", 0.2618, 0.25, 0.8712]], "relaxed_in": "r²SCAN", "before_relaxation": {"source": "a calculated one from the Alexandria database", "space_group": "Pnma", "cell": {"a": 6.901, "b": 4.061, "c": 8.072}, "sites": [["Zr", "4c", 0.0286, 0.25, 0.1737], ["Ag", "4c", 0.1451, 0.25, 0.5581], ["Al", "4c", 0.2603, 0.25, 0.8701]]}}, "values": {"formation_energy_eV_per_atom": -0.309, "energy_above_hull_meV_per_atom": 61, "cohesive_energy_eV_per_atom": 4.36, "band_gap_eV": 0.0, "states_at_fermi_level_per_eV_per_atom": 0.34, "unenhanced_sommerfeld_coefficient_mJ_per_K2_per_mol_of_atoms": 0.81, "density_g_per_cm3": 6.74, "volume_Å3_per_atom": 18.56, "magnetic_order": "none", "dimensions_of_bonding": 3, "is_polar": false, "nearest_neighbours_Å": {"Ag–Al": 2.6, "Zr–Al": 2.86}, "neighbours": {"Zr": "5 Al (2 at 2.86, 1 at 2.92 and 2 at 2.94 Å), 6 Ag (5 at 3.17 and 1 at 3.22 Å) and 4 Zr (2 at 3.48 and 2 at 3.64 Å)", "Ag": "4 Al (2 at 2.60, 1 at 2.63 and 1 at 2.69 Å), 2 Ag at 2.99 Å and 6 Zr (5 at 3.17 and 1 at 3.22 Å) [distorted cuboctahedron]", "Al": "4 Ag (2 at 2.60, 1 at 2.63 and 1 at 2.69 Å) and 5 Zr (2 at 2.86, 1 at 2.92 and 2 at 2.94 Å)"}, "shortest_distances_of_other_pairs_Å": {"Al–Al": 3.95}, "lowest_mixture_of_other_formulas": [{"formula": "Zr4Al3", "space_group": "P6/mmm", "share_of_atoms": 0.389, "formation_energy_eV_per_atom": -0.512, "structure_is_from": "the Materials Project"}, {"formula": "Zr2AgAl3", "space_group": "P6_3/mmc", "share_of_atoms": 0.333, "formation_energy_eV_per_atom": -0.51, "structure_is_from": "our own calculations"}, {"formula": "Ag", "share_of_atoms": 0.278}], "energy_above_that_mixture_meV_per_atom": 61}, "notes_on_the_results": {"notes": ["DFT reaches this structure both by itself and after a learned potential has taken the relaxation's first steps. No distortion of lower symmetry was looked for, except any that an order of spins or orbitals brings, so the crystal may be unstable against one.", "Another structure of this formula, one built by analogy with a form of ZrCuAl, in space group Imma, lies 30 meV per atom below the crystal. That structure has a formation energy of −0.338 eV per atom and 18.3 Å³ per atom, and is listed with 6 atoms in its primitive cell. On its own mesh of k-points, that structure's gap is zero in r²SCAN.", "No lower state came from starting with parallel or opposed spins."]}, "run_times": {"relaxation_and_ground_state": ["The learned potential PET-MAD, first guess at the structure, which DFT may not use (12 atoms): 8 s on 4 vCPUs (AMD EPYC).", "r²SCAN single point, 9 runs (12 atoms): from 14 s (144 k-points, light settings) to 53 s (144 k-points, spin-polarised, light settings) on 4 vCPUs (Intel Xeon), summing to 5.6 min.", "r²SCAN single point, 3 runs (spin-polarised, light settings): from 17 s (12 atoms, 144 k-points) to 27 s (24 atoms, 72 k-points) on 16 vCPUs (Intel Xeon), summing to 70 s.", "r²SCAN relaxation (12 atoms, 168 k-points, 7 steps): 22 s on 16 vCPUs (Intel Xeon).", "r²SCAN relaxation (12 atoms, 72 k-points, 4 steps): 31 s on 4 vCPUs (Intel Xeon).", "r²SCAN single point with band energies (12 atoms, 192 k-points, bands at 198 k-points): 13 s on 16 vCPUs (Intel Xeon).", "Together these used 53 vCPU-minutes."]}}